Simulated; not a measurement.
{"property": "capture of carriers at a defect's level", "host": "wurtzite AlN", "formula": "AlN", "space_group": "P6_3mc", "defect": "a vacancy of N next to an interstitial H", "symbol": "v_N–H_i", "level": "(-1/-2)", "series": ["Capture at the levels of v_N–H_i in wurtzite AlN", "Capture at the (-1/-2) level of v_N in wurtzite AlN, alone and with a neighbouring defect", "Capture at the (-1/-2) level of H_i in wurtzite AlN, alone and with a neighbouring defect"], "method": "Every value is calculated by DFT, and not measured, in our plane-wave PAW DFT code. Each is under its method's name: the screened hybrid HSE06; DD-r²SCAN, which is r²SCAN with a share of 1/ε∞ = 0.236 of unscreened exact exchange; the middle-range hybrid HISS; or plain r²SCAN, whose gap is too narrow. The cell has 160 sites, on r²SCAN's lattice, with one mean-value k-point and smooth cutoffs centred on 480 eV (HSE06 and HISS) and 510 eV (DD-r²SCAN and r²SCAN). Each charge's start came from a search of many sites, shapes and spins in r²SCAN and HSE06, on an earlier build. HSE06 relaxed those starts. To find two states that a downhill path joins, one charge's structure is then given the other charge and relaxed. Each method relaxed both states at those spins, and followed each along the line through the minima, with closed shells kept unpolarised. Lower electronic states were searched for at both minima's structures, and not at the other points. The points take a looser SCF tolerance than the default, which moved a test's energy by under 0.2 meV. Where the carrier leaves its orbital on the defect, the difference of the two curves is extended as a straight line. Levels have Kumagai and Oba's correction (Phys. Rev. B 89, 195205), and count from that method's own band edges. The ions beyond the cell are added, as a second vibration that a point charge displaces, to the relaxation energies, Huang–Rhys factors, light, barriers and cross-sections. Cross-sections follow Alkauskas, Yan and Van de Walle (Phys. Rev. B 90, 075202), on each method's anharmonic curves. All take HSE06's electron–phonon coupling with the bands within 26 meV of the edge, uncorrected for the cell's charge, and a point charge's Sommerfeld factor at HSE06's harmonic mean mass. That analysis is by our own code. There is no spin–orbit coupling, dispersion term, vibrational entropy or narrowing of the gap by vibrations.", "lab_check": {"result": "This kind missed most of the marks that were set before it was compared with measurements. Only its levels passed. The figures are HSE06's, mostly for Si, Ge and GaN, and no gate oxide or silicon nitride was checked.", "levels": "Passed in HSE06 and DD-r²SCAN, and missed in the other two. 55 of 57 were found, and missed by 0.13 eV on average (10% of the gap), and by up to 0.67. DD-r²SCAN's missed by 0.13, HISS's by 0.18 and r²SCAN's by 0.28. Differences within a host missed by 0.14 eV, which is 90% of their mean size, though those over 0.2 eV had the right sign in 93% of pairs. The only three in oxides (Ga₂O₃ and ZnO) were all about 0.4 eV too shallow (34 to 71% of their depth). HSE06's gaps of GaN and AlN are 8% too narrow, and the other hybrids' 5 to 16% too wide. Oxides' gaps may be further off.", "relaxation_energies": "Missed. 20 were too large by 0.17 eV on average (53% of the measured mean), as an offset and not a factor, and the other hybrids' were larger still. In GaN about 0.07 eV of that comes from how the measured ones are defined. Changes within a host were good to 28%, and those over 0.1 eV had the right sign in 96% of pairs. Ten phonon energies were 37% too low, largely as they leave out the ions beyond the cell.", "light": "Missed. All 16 energies were too low, by 0.45 eV on average (17%; DD-r²SCAN's missed by 12% and HISS's by 11%) and by up to 1.3 in ZnO, though changes over 0.2 eV within a host all had the right sign. Ten widths in GaN were within 11% on average, but their order was unreliable.", "cross_sections": "Missed badly. 30 of 44 got a value. The 16 that release under three times their relaxation energy were off by a median factor of 10, and by up to 10⁵. The other 14 were off by a median factor of about 6,000, and by up to 10¹⁰ or more, nearly all too low, as were all 7 at attractive centres.", "barriers": "Missed. The cross-sections' own had a value for only 11, which missed by 0.02 eV on average, or as much as their size. Of the 16 classical barriers on the curves, 8 were under 0.1 eV, and the rest were 0.12 to 2.3 eV. So a high barrier or a small cross-section here doesn't show that the real capture is slow."}, "known_error": "A random sample, of 69 levels of 25 defects, was repeated in HSE06 in a cell about twice as large, at one k-point. In gaps over 2 eV the levels moved by 0.3% of the gap on average, the relaxation energies by 1.5% of their mean and the barriers by 5% of theirs. In narrower gaps those were 1.3%, 7% and 27%, the last mostly in a few cases. Cross-sections typically moved under twofold, but at worst by over 10⁵ (in Ge). By the later, fuller set of those repeats, about one in nine distances between the minima, and one in seven Huang–Rhys factors, moved by 10% or more. Searching 26 crossings in all coordinates changed their barriers by about 20% of their mean, and lowered 5 by over 0.1 eV. In a small cell, VASP's HSE06 repeated 172 sums of the two relaxation energies to 0.3% of their mean in the wider gaps, and to 0.5% in the narrower. In one more it ended in another electronic state, and was 55% higher. A barrier that rests on an extended curve is rough. Searching 61 defects again, with three times the random moves, found a lower state at 7 of their 183 stable charges (4%).", "definitions": "Q is the mass-weighted distance along the straight line from the higher charge's minimum (x = 0) to the lower's (x = 1). A charge's relaxation energy is its energy at the other's structure above its own minimum. Its phonon energy is from the cell's curvature along Q about that minimum, and its Huang–Rhys factor counts the phonons in its relaxation. A barrier on the curves is the least classical energy at which the two states meet, with the carrier at its band's edge. Tunnelling or a crossing off the line can make a real activation energy far lower, and a repulsive centre's field adds to it. Marcus's is (released − λ)²/4λ, for the mean relaxation energy λ, where the two are within twofold. A capture is inverted if it releases more than the final charge's relaxation energy. Light's energies are vertical ones, between the level and that band's edge. They're given where they lie in the gap and both charges keep the carrier on the defect, and don't show that it glows. A width is at half height, for a Gaussian. It takes one vibration along the line for all those in the cell, and so is narrower than they would give wherever soft and stiff ones both take part. A cross-section is for direct capture by many phonons alone, into one final structure, and is the coefficient over √(3kT/m), with the density-of-states mass. It leaves out capture through excited or hydrogen-like states, other vibrations, Auger capture and light, so a real one can be far larger. The carrier is taken to be in its band, though many oxides trap holes by themselves. A host's atom between the sites, with an empty site beside it, has sometimes just swung aside by about 1 Å, with its bonds whole. A small v is a vacancy.", "notes_with_values_in_HSE06_unless_they_name_another_method": ["Some of these results are doubtful; see the notes after them."], "band_gap_eV": {"HSE06": 5.59, "DD-r²SCAN": 6.65, "HISS": 6.62, "r²SCAN": 4.91}, "level_above_valence_band_eV": {"HSE06": 5.24, "DD-r²SCAN": 5.92, "HISS": 5.89, "r²SCAN": 4.76}, "distance_between_the_minima_u½Å": {"HSE06": 1.54, "DD-r²SCAN": 1.61, "HISS": 1.58, "r²SCAN": 1.57}, "longest_move_of_an_atom_Å": {"HSE06": 0.13, "DD-r²SCAN": 0.14, "HISS": 0.13, "r²SCAN": 0.13}, "part_of_each_relaxation_energy_from_ions_beyond_the_cell_eV": 0.2, "states": [{"charge": -1, "net_spin_μB": 1, "structure_in_HSE06": "One H lies between the sites, with 2 Al at 1.64 Å. A 4-fold site of N is empty, 1.85 Å from the H.", "relaxation_energy_eV": {"HSE06": 0.8, "DD-r²SCAN": 0.84, "HISS": 0.87, "r²SCAN": 0.79}, "phonon_energy_meV": {"HSE06": 44, "DD-r²SCAN": 44, "HISS": 45, "r²SCAN": 43}, "Huang_Rhys_factor": {"HSE06": 15.0, "DD-r²SCAN": 17.0, "HISS": 16.0, "r²SCAN": 16.0}}, {"charge": -2, "net_spin_μB": 0, "structure_in_HSE06": "One H lies between the sites, with 3 Al at 1.63 to 1.94 Å. A 4-fold site of N is empty, 1.92 Å from the H.", "relaxation_energy_eV": {"HSE06": 0.77, "DD-r²SCAN": 0.82, "HISS": 0.84, "r²SCAN": 0.75}, "phonon_energy_meV": {"HSE06": 47, "DD-r²SCAN": 47, "HISS": 49, "r²SCAN": 46}, "Huang_Rhys_factor": {"HSE06": 14.0, "DD-r²SCAN": 15.0, "HISS": 15.0, "r²SCAN": 14.0}}], "electron_capture": {"reaction": "v_N–H_i(-1) + e⁻ → v_N–H_i(-2)", "centre": "repulsive", "energy_released_eV": {"HSE06": 0.35, "DD-r²SCAN": 0.72, "HISS": 0.73, "r²SCAN": 0.14}, "barrier_on_the_curves_eV": {"HSE06": 0.06, "DD-r²SCAN": 0.0, "HISS": 0.0}, "Marcus's_barrier_eV": {"HSE06": 0.06, "DD-r²SCAN": 0.0, "HISS": 0.0, "r²SCAN": 0.13}, "absorbed_light_that_frees_the_carrier_eV": {"HSE06": 1.15, "DD-r²SCAN": 1.57, "HISS": 1.6, "r²SCAN": 0.93}, "direct_multiphonon_cross_section_at_300_K_cm²": {"HSE06": 8.2e-20, "DD-r²SCAN": 6.4e-19, "HISS": 5.9e-19, "r²SCAN": 5.2e-21}, "its_range_among_the_hybrids_in_decades": 0.9, "in_HSE06": {"coupling_eV_per_u½Å": 0.0054, "coupling_taken_at": "v_N–H_i(-2)", "Sommerfeld_factor_at_300_K": 0.0077, "coefficient_at_300_K_cm³_per_s": 1.7e-12, "cross_section_cm²": {"150 K": 1.5e-20, "450 K": 1.9e-19}, "its_activation_energy_near_300_K_eV": 0.06}}, "hole_capture": {"reaction": "v_N–H_i(-2) + h⁺ → v_N–H_i(-1)", "centre": "attractive", "energy_released_eV": {"HSE06": 5.24, "DD-r²SCAN": 5.92, "HISS": 5.89, "r²SCAN": 4.76}, "barrier_on_the_curves_eV": {"HSE06": "over 2.5", "DD-r²SCAN": "over 2.5", "HISS": "over 2.5", "r²SCAN": "over 2.5"}, "Marcus's_barrier_eV": {"HSE06": "over 2.5", "DD-r²SCAN": "over 2.5", "HISS": "over 2.5", "r²SCAN": "over 2.5"}, "emitted_light_eV": {"HSE06": 4.45, "DD-r²SCAN": 5.08, "HISS": 5.02, "r²SCAN": 3.97}, "its_width_at_0_K_eV": {"HSE06": 0.53, "DD-r²SCAN": 0.54, "HISS": 0.55, "r²SCAN": 0.53}, "doubts_on_the_cross_section": "In HSE06 the capture releases over three times its relaxation energy, where one vibration gives far too little, and other routes usually take over. An attractive centre often captures much faster through its hydrogen-like states.", "direct_multiphonon_cross_section_at_300_K_cm²": {"HSE06": "under 1e-24", "DD-r²SCAN": "under 1e-24", "HISS": "under 1e-24", "r²SCAN": "under 1e-24"}, "in_HSE06": {"coupling_eV_per_u½Å": 0.023, "coupling_taken_at": "v_N–H_i(-1)", "Sommerfeld_factor_at_300_K": 32.0}}, "agreement_between_methods": {"the_level_lies": {"in the gap's upper half": "HSE06, DD-r²SCAN, HISS and r²SCAN"}, "the_lower_barrier_on_the_curves_is": {"the electron's": "HSE06, DD-r²SCAN, HISS and r²SCAN"}, "the_electron's_capture_is": {"not inverted": "HSE06, DD-r²SCAN, HISS and r²SCAN"}, "the_hole's_capture_is": {"inverted": "HSE06, DD-r²SCAN, HISS and r²SCAN"}, "range_of_λ_among_the_hybrids_as_percent_of_its_mean": 9}, "atoms_in_HSE06": {"orbital_that_takes_the_carrier": "By Löwdin's projections at x = 0.5 and one k-point, which can make like atoms differ, it has 20% on Al4 (mostly p), 17% on Al3 (mostly p), 10% on Al2 (mostly p) and 9% on Al1 (mostly p), and 4% on the half of the atoms that is furthest from the defect.", "bonds_and_near_distances_that_change_most_Å_from_-1_to_-2": ["Al2–Al1 2.915 → 2.745", "Al1–Al4 2.941 → 2.792", "Al3–Al2 2.940 → 2.810", "Al1–N2 1.964 → 2.029", "N1–Al2 1.959 → 2.023", "Al6–N9 1.924 → 1.980", "N5–Al4 1.915 → 1.967", "N6–Al3 1.938 → 1.979", "N7–Al1 1.948 → 1.987"], "shortest_distances_between_a_vacancy's_neighbours_Å": ["Al–Al 2.91 → 2.75 (3.11 in the perfect crystal)", "Al–Al 2.94 → 2.79 (3.07 in the perfect crystal)", "Al–Al 2.94 → 2.81 (3.11 in the perfect crystal)", "Al–Al 3.07 → 2.99 (3.11 in the perfect crystal)", "Al–Al 3.08 → 3.01 (3.07 in the perfect crystal)", "Al–Al 3.07 → 3.18 (3.07 in the perfect crystal)"], "columns": "atom | place at x = 0, in Å from the defect's middle | move to x = 1, in Å | moments at x = 0 and 1, in μB | Bader charges likewise", "nearest_atoms": ["H1 | -0.66 -0.38 0.52 | -0.05 -0.03 0.06 | 0.01 0.00 | -0.94 -0.94", "Al1 | 0.57 -1.35 0.03 | -0.02 0.10 -0.06 | 0.11 0.00 | 2.31 2.33", "Al2 | -0.82 1.21 0.14 | 0.09 -0.04 0.01 | 0.13 0.00 | 2.29 2.34", "Al3 | 2.12 1.30 0.10 | -0.04 0.00 0.11 | 0.14 0.00 | 1.54 1.18", "Al4 | 0.66 0.30 -2.40 | -0.07 -0.06 0.01 | 0.15 0.00 | 1.58 1.22", "Al5 | -2.35 -1.35 0.07 | 0.01 0.01 0.00 | 0.01 0.00 | 2.49 2.48", "N1 | -2.48 0.44 -0.55 | 0.00 0.01 0.01 | 0.01 0.00 | -2.47 -2.47", "N2 | 0.70 -1.42 1.99 | 0.00 -0.01 0.00 | 0.00 0.00 | -2.47 -2.47", "N3 | -0.91 -2.40 -0.57 | -0.01 -0.01 0.01 | 0.03 0.00 | -2.48 -2.49", "N4 | -0.92 1.33 2.07 | -0.02 0.01 0.03 | 0.04 0.00 | -2.49 -2.50", "Al6 | 0.66 0.39 2.54 | 0.02 0.02 -0.07 | 0.03 0.00 | 2.48 2.47", "N5 | 2.20 1.27 -3.01 | -0.03 -0.02 0.01 | 0.00 0.00 | -2.49 -2.49", "N6 | 3.72 0.40 -0.50 | -0.02 0.01 0.02 | 0.00 0.00 | -2.48 -2.48", "N7 | 2.19 -2.29 -0.52 | -0.01 0.01 -0.01 | 0.01 0.00 | -2.48 -2.48", "N8 | 2.25 1.29 2.02 | 0.07 0.04 0.10 | 0.05 0.00 | -2.51 -2.54", "N9 | 0.66 0.38 4.46 | 0.00 0.00 -0.01 | 0.00 0.00 | -2.48 -2.48"]}, "curves_in_HSE06": {"columns": "x | Q in u½Å | the cell's energy in eV above its own minimum, of v_N–H_i(-1) | of v_N–H_i(-2). Brackets mark a point that the curve leaves out, as one charge's electrons are changing their state there or before it, and a dash one that wasn't obtained.", "points": ["-2.41 | -3.72 | 2.627 | –", "-1.74 | -2.67 | 1.390 | –", "-1.07 | -1.65 | 0.569 | (1.956)", "-0.49 | -0.76 | 0.129 | 1.164", "0.00 | 0.00 | 0.000 | 0.565", "0.25 | 0.38 | 0.035 | 0.328", "0.50 | 0.77 | 0.145 | 0.149", "0.75 | 1.15 | 0.331 | 0.038", "1.00 | 1.54 | 0.598 | 0.000", "1.48 | 2.27 | 1.339 | 0.150", "1.95 | 3.00 | 2.384 | 0.612", "2.42 | 3.73 | 3.749 | 1.411", "2.91 | 4.48 | 5.499 | 2.611"]}, "host_crystal": {"primitive_cell_Å": ["3.1071 0.0000 0.0000", "-1.5536 2.6908 0.0000", "0.0000 0.0000 4.9789"], "supercell_matrix": [[-4, 0, 0], [1, -2, 2], [2, 5, 0]], "nearest_image_Å": 12.4, "means_over_directions_in_r²SCAN": {"optical_permittivity": 4.24, "static_permittivity": 8.23, "mean_longitudinal_optical_phonon_meV": 113}, "masses_of_one_band_and_valley_in_HSE06": {"electron": {"density_of_states": 0.3, "harmonic_mean": 0.3}, "hole": {"density_of_states": 1.6, "harmonic_mean": 0.64}}}, "notes_on_the_results": {"notes_with_values_in_HSE06_unless_they_name_another_method": ["At the other charge's structure v_N–H_i(-2) has a lower electronic state than the one whose values are given: by 0.14 eV in DD-r²SCAN (net spin 0 μB), 0.06 eV in HISS (net spin 0 μB) and 0.11 eV in r²SCAN (net spin 0 μB)."]}, "run_times": ["HSE06 relaxation and search for lower electronic states in our DFT code, 3 runs (160 atoms): 18 to 23 s each on one H100.", "HSE06 in our DFT code: both charges' relaxations, the points of both curves, and the searches for lower electronic states (160 atoms): 142 s on one H100.", "HSE06 relaxation of the perfect supercell, and band edges in the primitive cell, in our DFT code (160 atoms): 16 s on one H200.", "HSE06 electron–phonon couplings with the band edges in our DFT code (160 atoms): 76 s on one H100.", "DD-r²SCAN in our DFT code: both charges' relaxations, the points of both curves, and the searches for lower electronic states (160 atoms): 168 s on one H100.", "DD-r²SCAN relaxation of the perfect supercell, and band edges in the primitive cell, in our DFT code (160 atoms): 17 s on one H200.", "HISS in our DFT code: both charges' relaxations, the points of both curves, and the searches for lower electronic states (160 atoms): 237 s on one H100.", "HISS relaxation of the perfect supercell, and band edges in the primitive cell, in our DFT code (160 atoms): 34 s on one H200.", "r²SCAN in our DFT code: both charges' relaxations, the points of both curves, and the searches for lower electronic states (160 atoms): 573 s on 32 vCPUs (Intel Xeon 6975P-C).", "r²SCAN relaxation of the perfect supercell, and band edges in the primitive cell, in our DFT code (160 atoms): 12 s on one H200."]}